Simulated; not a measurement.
{"formula": "CaHfS3", "space_group": "Pnma", "property": "point defect", "of": {"defect": "Mn on Hf's site"}, "method": {"name": "r²SCAN supercell at one k-point, searched from several starting structures in PBEsol, corrected for its size, and set against HSE06's band edges", "program": "VASP 6.6.1, with our DFT code for the band edges and the permittivity, and pydefect 0.10.1 for the correction", "known_error": "Twenty-nine levels of Ti to Cu, nearly all in tetrahedral semiconductors, were 0.2 eV from measured ones on average, but both in gaps of over 3.5 eV were 0.8 too high; formation energies were 0.5 eV off for Schottky and Frenkel pairs, nearly all in halides, and a like calculation of neutral oxygen vacancies was 0.8 eV off."}, "notes": ["Charges from +4 to −3 were calculated, in a supercell of 60 atoms whose images lie 9.6 Å apart. There, at one mean-value k-point, away from Γ, VASP relaxed 44 defect structures with PBEsol, and then, with r²SCAN, the best at each charge that the defect held. A relaxation stops, often at its first step in the second functional, once it is predicted to gain under 4 meV more in the first or 8 meV in the second, and that gain is counted. One that runs out of steps may have up to 50 meV left. The size correction (after Kumagai and Oba) uses a static permittivity of 32 to 34 by axis.", "The remaining notes are on the crystal's structure and ground state.", "The gap in r²SCAN is typically 20 to 30% too narrow, by our tests."], "caution": "Some of these results are doubtful; see the notes after them.", "structure": {"cell": {"a": 6.999, "b": 9.562, "c": 6.533}, "sites": [["Ca", "4c", 0.0908, 0.25, 0.4681], ["Hf", "4a", 0, 0, 0], ["S", "4c", 0.4672, 0.25, 0.622], ["S", "8d", 0.1911, 0.5616, 0.6841]], "relaxed_in": "r²SCAN", "starting_structure": "a calculated one from the Materials Project"}, "values": {"host_band_gap_eV": 2.34, "stable_charges": [0, -1, -2], "further_charges_may_be_stable": true, "transition_levels": [{"charges": "0/-1", "above_valence_band_eV": 0.72, "below_conduction_band_eV": 1.62}, {"charges": "-1/-2", "above_valence_band_eV": 1.02, "below_conduction_band_eV": 1.32}], "formation_energy_with_fermi_level_at_valence_band_top_eV": {"+1": 1.48, "0": 1.21, "-1": 1.92, "-2": 2.95}, "formation_energy_with_fermi_level_in_mid_gap_eV": 0.61, "growth_for_these_energies": {"favours_the_defect": "most", "chemical_potentials_from_elements_at_0_K_eV": {"Mn": -2.14, "Hf": -5.2}, "in_equilibrium_with": ["the phases into which the crystal would decompose, in its place", "solid HfS₂ from the Materials Project", "solid MnS₂ (structure by analogy)"]}, "unpaired_electrons": {"0": 3, "-1": 4, "-2": 5}, "capture_of_a_carrier": {"charge_before": -1, "captures": "electron", "zero_phonon_line_eV": 1.32, "relaxation_energy_eV": 0.49, "mean_phonon_energy_meV": 37, "huang_rhys_factor": 13.2, "classical_barrier_to_nonradiative_capture_eV": 0.35, "emission_peak_if_radiative_eV": 0.83, "emission_width_at_300_K_eV": 0.41}}, "ground_state": {"method": "r²SCAN", "program": "our DFT code", "energy_above_hull_meV_per_atom": 30, "magnetic_order": "none"}, "notes_on_the_results": {"notes": ["Aligned by the mean electrostatic potential, HSE06's valence-band top lies 0.33 eV below r²SCAN's, and its conduction-band bottom 0.17 eV above r²SCAN's, whose gap is 1.85 eV with the supercell's settings. These values leave out spin–orbit coupling, which narrows the ground state's gap by 0.06 eV. Unless it is said below, a deep level stays put while those edges move, so its depth changes by that edge's shift.", "No positive state was found to be stable in the gap (though the crossing (+1/0) lies only 0.27 eV inside the valence band).", "At a charge of 0, with three unpaired electrons and 88% of the atoms' spin on one Mn, it has 6 S at 2.42 to 2.45 Å, where Hf had 6 S at 2.53 Å. At a charge of −1, with four unpaired electrons and 91% of the atoms' spin on one Mn, it has 6 S at 2.45 to 2.60 Å, where Hf had 6 S at 2.53 Å. At a charge of −2, with five unpaired electrons and 94% of the atoms' spin on one Mn, it has 6 S at 2.55 to 2.58 Å, where Hf had 6 S at 2.53 Å.", "These energies put the crystal 30 meV per atom above its competing phases of other formulas, which is within the functional's error, so it is taken as level with them, which narrows the chemical potentials' range or fixes them.", "At a charge of −1 the defect can capture an electron from the conduction-band bottom, which frees 1.32 eV. The atoms then move, by 2.1 amu^½ Å in mass-weighted distance, and give 0.49 eV to phonons, so the emission peaks at 0.83 eV. Of that relaxation, 0.18 eV is the correction for the cell's size, mostly for the ions' polarisation beyond it. The motion and its forces are only those within the cell. By the forces that set off that motion, the phonons' mean energy is 37 meV, and so the Huang–Rhys factor is 13. That makes the band 0.32 eV wide at half its height in the cold, and 0.41 eV at 300 K. The two states' parabolas cross 0.35 eV up, which is the classical barrier to capture without light. Any error in HSE06's gap passes into these energies. Stiff modes rule the phonons' mean energy, so the Huang–Rhys factor is a lower bound. This isn't the light of a transition within Mn's own d or f shells, which wasn't calculated. In our tests in GaN, this method's emission peaks were 0.15 to 0.9 eV too low.", "Where Mn has a partly filled d or f shell, its levels are less sure, since r²SCAN misplaces such a shell. At a charge of +4 a state with three unpaired electrons lay lowest in PBEsol, but had some of its charge in a band. So the one that was kept, with five unpaired electrons, may be an excited state, and that charge more stable than it seems. At a charge of +1 the defect misses being stable only because an empty level with a wide orbital is taken to move with the valence-band top. If that level is really the defect's own, the defect may turn positive in the gap after all.", "These numbers aren't settled, and are only for information. With the Fermi level at the valence-band top, the formation energy came out at 2.58 eV at a charge of +4.", "With the Fermi level at the valence-band top, the formation energy is 2.89 eV at a charge of +3. By these runs that charge is never stable, and in a larger cell the defect may not keep it.", "Elemental Mn is taken as antiferromagnetic, body-centred cubic δ-Mn. That came out below α-Mn, the real form at room temperature, in the collinear magnetic orders that we calculated. With the Fermi level less than 0.87 eV below the conduction-band bottom its energy is below zero, so it would form until it had pushed the Fermi level back.", "At a charge of +1, where it isn't stable, the last carriers may be the band's own, which only so small a cell holds near the defect. Only the nearest neighbours are listed, so longer bonds may be left out."]}, "run_times": {"this_property": ["Our DFT code, r²SCAN single point (20 atoms, 24 k-points): 15 s on 4 vCPUs (AMD EPYC).", "Our DFT code, HSE06 single point with band energies (20 atoms, 24 k-points, bands at 4 k-points): 3.3 min on 16 vCPUs (AMD EPYC).", "Our DFT code, r²SCAN single point with band energies (20 atoms, 54 k-points, bands at 4 k-points): 21 s on 4 vCPUs (AMD EPYC).", "Our DFT code, r²SCAN DFPT Γ-point phonons, permittivity and Born charges with their ground state (20 atoms, 36 k-points, further k-points of its own for the field's response): 2.5 min on 16 vCPUs (AMD EPYC).", "pydefect, finite-size charge corrections, 52 runs: 2 to 3 s each on 4 vCPUs (AMD EPYC), summing to 2.2 min.", "Its runs, timed or not, include those on the perfect crystal, and any on an element, but not those behind its hull of competing phases."]}}